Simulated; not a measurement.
{"formula": "C10H8CoN2S2", "space_group": "C2/c", "property": "band gap", "method": {"name": "HSE06, without phonons or spin–orbit coupling", "program": "dft", "known_error": "In our tests on 44 magnetic insulators of 3d metals, HSE06 missed the measured gap, mostly an edge of absorption, by 0.7 eV on average, and was usually too wide."}, "notes": ["Whether the gap is direct is judged in the zone of the magnetic cell, which is twice as large as the crystal's primitive cell and folds its bands.", "HSE06 can open a false gap in a magnetic chalcogenide, pnictide or intermetallic compound of V, Cr, Fe, Co or Ni that is really a metal, or make a real gap far too wide: in one of our tests three times the measured one.", "Excitations within a partly filled d shell can absorb light far below this gap.", "The remaining notes are on the crystal's structure and ground state.", "r²SCAN+rVV10 can choose the wrong magnetic order, or give one to a crystal that really has none."], "caution": "The crystal's structure or ground state is in some doubt; see the notes after the results.", "values": {"band_gap_eV": 3.21, "gap_type": "indirect, but nearly direct", "least_direct_gap_eV": 3.23}, "structure": {"cell": {"a": 10.443, "b": 10.743, "c": 9.808, "beta": 99.33}, "sites": [["N", "8f", 0.1449, -0.0103, 0.3195], ["H", "8f", 0.0927, 0.4703, 0.4362], ["H", "8f", 0.078, 0.1116, 0.1603], ["H", "8f", 0.2472, 0.2365, 0.7812], ["H", "8f", 0.228, 0.1149, 0.9884], ["Co", "4e", 0, 0.872, 0.25], ["C", "8f", 0.1499, 0.3406, 0.6048], ["C", "8f", 0.1629, 0.4484, 0.527], ["C", "8f", 0.1539, 0.0954, 0.2479], ["C", "8f", 0.2476, 0.3196, 0.7188], ["C", "8f", 0.2361, -0.0295, 0.4314], ["S", "8f", -0.0193, 0.2408, 0.9388]], "relaxed_in": "r²SCAN+rVV10", "starting_structure": "a measured one from the Crystallography Open Database"}, "ground_state": {"method": "r²SCAN+rVV10", "program": "dft", "energy_above_hull_meV_per_atom": 228, "band_gap_eV": 1.6, "magnetic_order": "antiferromagnetic"}, "notes_on_the_results": {"notes": ["The remaining notes are on the crystal's structure and ground state.", "The crystal's relaxation moved far from the starting structure.", "Its volume ends 10% smaller and its cell's c ends 15% shorter than in the measured structure from which it began. The calculation leaves out thermal and zero-point expansion."]}, "run_times": {"this_property": ["HSE06 single point with band energies (92 atoms, 6 k-points, bands at 6 k-points, spin-polarised): 2.6 min on 32 vCPUs (AMD EPYC)."]}}